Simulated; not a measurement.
{"formula": "Ba8Bi5S", "space_group": "I-4", "property": "relaxed structure and formation energy", "method": {"name": "r²SCAN+rVV10", "program": "dft"}, "notes": ["A learned potential took the relaxation's first steps, and DFT finished it. No distortion of lower symmetry was looked for, except any that an order of spins or orbitals brings, so the crystal may be unstable against one.", "The hull is built from a list of measured and predicted phases of these elements, in the same method. Most of those were relaxed by a learned potential and then loosely by DFT, which in a few left the potential's cell as it was.", "Without spin–orbit coupling, which lowers free atoms of Tl, Pb, Bi and Po, the cohesive energy is too high.", "The states at the Fermi level are averaged over about 0.1 eV.", "A label such as Ba1 counts that element's sites, in the structure's order.", "The formation energy is relative to bcc Ba, rhombohedral Bi and orthorhombic S₈.", "Our list of phases has no other structure of this formula, so none was compared."], "values": {"formation_energy_eV_per_atom": -1.336, "energy_above_hull_meV_per_atom": 29, "cohesive_energy_eV_per_atom": 3.74, "band_gap_eV": 0.0, "states_at_fermi_level_per_eV_per_atom": 0.62, "unenhanced_sommerfeld_coefficient_mJ_per_K2_per_mol_of_atoms": 1.46, "density_g_per_cm3": 6.33, "volume_Å3_per_atom": 40.79, "magnetic_order": "none", "formation_energy_with_spin_orbit_eV_per_atom": -1.345, "band_gap_with_spin_orbit_eV": 0.0, "states_at_fermi_level_with_spin_orbit_per_eV_per_atom": null, "dimensions_of_bonding": 3, "is_polar": false, "nearest_neighbours_Å": {"Ba–S": 3.31, "Ba–Bi": 3.48}, "neighbours": {"Ba1": "1 S at 3.31 Å, 5 Bi at 3.48 to 3.91 Å and 2 Ba at 3.95 and 4.05 Å", "Ba2": "5 Bi at 3.49 to 3.73 Å, 1 S at 3.77 Å and 3 Ba (1 at 3.95, 1 at 3.98 and 1 at 4.05 Å)", "Bi1": "8 Ba (4 at 3.51 and 4 at 3.80 Å)", "Bi2": "8 Ba at 3.48 to 3.91 Å", "S": "8 Ba (4 at 3.31 and 4 at 3.77 Å)"}, "lowest_mixture_of_other_formulas": [{"formula": "Ba4Bi3", "space_group": "Pbam", "share_of_atoms": 0.5, "formation_energy_eV_per_atom": -1.189, "structure_is_by_analogy": true}, {"formula": "Ba3Bi2", "space_group": "I-42d", "share_of_atoms": 0.357, "formation_energy_eV_per_atom": -1.177, "structure_is_by_analogy": true}, {"formula": "BaS", "space_group": "Fm-3m", "share_of_atoms": 0.143, "formation_energy_eV_per_atom": -2.448, "structure_is_from": "the Materials Project"}], "energy_above_that_mixture_meV_per_atom": 29}, "structure": {"cell": {"a": 10.419, "c": 10.521}, "sites": [["Ba", "8g", 0.0673, 0.1931, 0.2985], ["Ba", "8g", 0.0738, 0.3238, 0.9461], ["Bi", "2a", 0, 0, 0], ["Bi", "8g", 0.1248, 0.2499, 0.6236], ["S", "2c", 0, 0.5, 0.25]], "relaxed_in": "r²SCAN+rVV10", "before_relaxation": {"source": "a calculated one from the Alexandria database", "space_group": "I-4", "cell": {"a": 10.565, "c": 10.739}, "sites": [["Ba", "8g", 0.064, 0.1976, 0.2996], ["Ba", "8g", 0.0739, 0.3209, 0.9404], ["Bi", "2a", 0, 0, 0], ["Bi", "8g", 0.1256, 0.2501, 0.6218], ["S", "2c", 0, 0.5, 0.25]]}}, "notes_on_the_results": {"notes": ["The values with spin–orbit coupling rest on a further run, with no atom moved. All the others leave it out. The states vary steeply with energy near the Fermi level, so their average can be far from the density at that level itself.", "The Ba₄Bi₃ in the mixture lies 22 meV per atom below a measured form, which is in space group I-43d (COD 4344123).", "The relaxed crystal is itself among the listed phases, one from Alexandria.", "No moments survive from a start with parallel spins.", "Its Fermi level lies about 0.3 eV below a gap of about 1.0 eV, with 1 hole between them for every 14 atoms."], "on_the_method": {"known_error": "On compounds with a large volume per atom in our tests, it missed measured formation enthalpies by 0.06 eV per atom and volumes by 1.7% on average. Its competing phases and elements may have used any of our builds. Put on one zero, their energies agreed within 0.13 meV per atom in nine of ten, but about one magnetic run in fifty ended in another state."}}, "run_times": {"relaxation_and_ground_state": ["The learned potential PET-MAD, first guess at the structure, which DFT may not use (14 atoms): 12 s on 4 vCPUs (AMD EPYC).", "r²SCAN+rVV10 single point, 2 runs (14 atoms): 23 s (4×4×4 k-mesh, light settings) and 46 s (3×3×3 k-mesh, spin-polarised) on 4 vCPUs (AMD EPYC).", "r²SCAN+rVV10 single point (14 atoms, 4×4×4 k-mesh, spin-polarised, light settings): 13 s on 16 vCPUs (AMD EPYC).", "r²SCAN+rVV10 relaxation, 2 runs (14 atoms): 17 s (4×4×4 k-mesh, 5 steps) and 26 s (192 k-points, 3 steps) on 16 vCPUs (AMD EPYC).", "r²SCAN+rVV10 single point with band energies (14 atoms, 96 k-points, bands at 89 k-points): 40 s on 16 vCPUs (AMD EPYC).", "r²SCAN+rVV10 single point with density of states (14 atoms, 32 k-points, 256-point k-mesh for the density of states): 15 s on 16 vCPUs (AMD EPYC).", "r²SCAN+rVV10+SOC single point with density of states (14 atoms, 32 k-points, 256-point k-mesh for the density of states): 45 s on 16 vCPUs (AMD EPYC).", "Together these used 47 vCPU-minutes."]}}